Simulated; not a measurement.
{"film": "Al3Sc", "face": "Al₃Sc(111)", "precursor": "ScCp2Cl", "co_reactants": ["AlH(CH3)2"], "abbreviations": {"CpH": "cyclopentadiene, C5H6", "Cp": "cyclopentadienyl, C5H5"}, "about": "A calculated cycle of thermal atomic layer deposition (ALD), in growth on one face of the film itself, so it says nothing of nucleation on another material. Its values are calculated, and use a measurement only where they say so. The precursor and the process may never have been tried, and volatility wasn't calculated. * marks an adsorbed species, (g) a gas and (s) a solid. Formulas show which atoms are joined, and no multiple bonds.", "caveat": "In rev-vdW-DF2's tests of this slab with Cl, CO and an adatom, a finer k-mesh than the energies' moved an energy of adsorption by up to 0.03 eV (2.3%), a wider cell (where the site was the same) by 0.04 eV (2.8%), and more held layers by 0.11 eV (7.6%), where the percentages are of those energies' mean size.", "series": ["Thermal ALD on Al₃Sc(111) with AlH(CH3)2, in which the metal's precursor changes", "Thermal ALD on Al₃Sc(111) from ScCp2Cl, in which the co-reactant changes", "Thermal ALD from ScCp2Cl and AlH(CH3)2, in which the film or its face changes"], "conditions": "ScCp2Cl at 10 Pa for 2 s, then AlH(CH3)2 at 100 Pa for 10 s, each followed by 5 s in vacuum. Single ScCp2Cl units are in equilibrium with larger molecules, which are taken to land as such units with no barrier. Single AlH(CH3)2 units are in equilibrium with larger molecules, which are taken to land as such units with no barrier.", "method": {"slab": "The slab was cut from the crystal at rev-vdW-DF2's lattice (a = 4.094 Å), and is 7.3 Å thick, with its lowest 50% of atoms held and Al and Sc outermost. In rev-vdW-DF2 it had the lowest surface energy of 9 endings of 5 low-index faces that aren't polar, each in its smallest cell, at chemical potentials midway between those of the film's equilibria with its two neighbouring solids.", "dft": "Plane-wave PAW DFT in our DFT code. Each adsorbed fragment and each step was calculated alone on a slab about 11 to 14 Å wide. Learned potentials proposed poses and paths, and rev-vdW-DF2 gave the structures and the adsorbates' harmonic vibrations. r²SCAN+rVV10, optB88-vdW and RPBE are single points on those. optB88-vdW is close kin to rev-vdW-DF2, so their agreement shows little. RPBE has no dispersion, and can leave a molecule unbound on those structures, which acts as a false barrier to its landing, so its kinetics means little for bulky precursors.", "network": "The steps were listed by rule: the loss of each ligand, the scissions of small fragments, chosen transfers of H and of ligands, and the ways to volatile products. A step outside that list may be faster. A metal complex or silane that any of our cycles doses is taken only in the pose in which it lands, even where a step makes it on the face. Some have a form that is lower by 0.2 to about 2 eV, so such a step can be far too slow. A larger ligand breaks down only by the one or two routes that a rough search with the learned potential PET-MAD found easiest, and takes H in one order. That choice matters: for one Ru precursor, adding other cycles' carbon fragments cut the growth 7 to 600 times, and the precursor's own deposition thousands of times. The co-reactant by itself runs on all this cycle's steps, which depend on the precursor's ligands, so its own deposit, and whether growth counts as self-limited, can differ greatly between cycles on one face.", "rates": "Harmonic transition-state theory, on the adsorbates' own modes less a saddle's lowest, with those under 50 cm⁻¹ raised to that, and ideal gases with their full entropy. There's no tunnelling, and equivalent paths count once. Diffusion and a molecule's landing in its adsorbed state are assumed to have no barrier. An atom joins or leaves a solid, with no barrier, as a bare adatom. On a flat face a lone one usually lies well above the solid, so the last ligand may leave more easily at a real step or island. A metal atom can also do so with one of the face's O, as at a kink, and in a further run with one halogen. Either can give etching, which may or may not be real. Where DFT's layers of a compound film's own elements, or of Al or Zn, gather into islands, atoms also pass straight between those and the solids, which can speed etching as well as growth, though a step's values are a lone adatom's. Other atoms first have to leave theirs.", "simulation": "Our own mean-field rate equations, with 15 sites a nm² and nothing fitted to measurements, ran from the clean face for up to 100 cycles. Residues can go on building up for thousands, so even a growth that isn't marked as still changing may later fall, or stop. By-products never return, one with a metal, Si or B but no C or H leaves no faster than its vapour pressure in that functional allows (where it isn't also a reactant, and the calculated solids and 100 Pa of O2 can make it up; RPBE's is often many powers of ten above the others', and can give false etching), and the face keeps its structure. In a cycle, residues stay on top and block the face, and a solid that their chemical potentials favour is only noted. The precursor was also run by itself, on the steps that all its cycles on this face share, and once more with its metal's carbides, nitrides, oxides and phosphides free to grow and one atomic layer of the film within reach. Any carbon of its own can also become graphite, with no barrier, in a third such run, and in no other. In those three its own O, and its N except on a nitride, are crowded as its other fragments are. No other solid has a surface of its own, so the model can miss the growth of an oxide that ends a real window. The cycles ended sooner only where they repeated exactly, or were very slow to integrate. Any others are marked as still changing if their deposit varied by over 5% plus 0.005 atoms a nm² in the last 30, unless they swing. A swing's mean can depend on the time steps. The metal and each calculated compound of the film's two elements can grow, with no barrier to nucleation or to mixing, though a bare metal atom reaches a compound only through its pure solid, and one atomic layer of the earlier film can react in each cycle, or in the whole of a reactant's run by itself. Many windows rest on that depth. Bare foreign adatoms that are under 1e-20 a site name no solid, unless the face also holds islands of them, or bare carbon chains.", "crowding": "A fragment's binding weakens as in DFT's layers of it, or of one with the same two or more atoms other than H, and steeply beyond the densest, which a small cell can make too sharp for a large ligand. Any other, and NH3, is raised by the layer's spreading pressure times its van der Waals footprint, and if it's volatile by at most its binding. Any attraction in DFT's layers is left out, unless single atoms gather into islands. A gas with a calculated vapour pressure counts as volatile above 1e-4 Pa, a sharp switch that can itself start or stop the growth. Only this cycle's own layers lend their curves, so another cycle on this face may crowd the same fragment differently. A molecule that may lie on top of the layer takes almost no room, so one that evaporates slowly can pile up past a layer. A metal complex's saddle is raised as its reactants are, and any other by the mean of its two sides. There are no hydrogen bonds between unlike species, so NH3 and H2O are hindered too much. In 5678 of our rev-vdW-DF2 calculations of a fragment or a saddle in a layer of another, made after this rule was chosen, the mean rise was 0.52 eV, and 0.80 eV by this rule, whose mean error was 0.50 eV (77% of the rises' mean size). 40% of those layers were of O, CO, Cl or F, and 75% on pure metals. A full layer can jam, since a step's products need their whole size in it, which can give a false lack of growth. Growth can be very sensitive to those sizes: making one residue 7% smaller cut one cycle's a hundredfold, and giving fragments that differ only in H their own sizes, in place of one, moved some onsets by over 200 K, in several functionals alike. The model also assumes that H crowds only H, that bare metal atoms crowd only each other, that a co-reactant's own O, N, halogen, Si, B, Al or Zn species crowd only each other (but for O beside a halide or oxide precursor), and that all the rest crowd each other. In DFT's layers those groups do crowd each other. The assumption stands in for a real layer's defects and for reactions on top of it, so the groups' amounts can add up to more than a real face holds. One further run has a single group. Where a layer was calculated in two cells, and its lone fragment binds more strongly in the wider one than in the narrower, that gain is left out, as is any smaller repulsion."}, "checks_against_measurements": ["This model missed our pass mark against published processes (70% of each outcome right, and temperatures within 50 K, better than guessing their median and 75% in order). So did an earlier version, whose cases guided its changes. It ran at its own doses, on flat faces, and is fitted to no case, but wasn't built blind to any. Growth counted, self-limited or not, at any temperature that the paper tried, unless one foreign solid stayed favoured. The figures are rev-vdW-DF2's. Its new cases are too few for a pass. Of 6 processes that grew the metal, it grew it in 3, but all of those are just old cases with one more dose. In 6 that grew an oxide or a nitride, it grew no metal, but nothing else either. For 7 precursors, its temperatures of decomposition were a mean 219 K from the published ones (42% of the absolute temperature; +162 K with its sign), or 120 K (23%; +40 K) if their carbon can become graphite, against 85 K for guessing their median. Many of the published ones are only upper bounds, and one is disputed. On the old cases, which are no test of the changes, it grew the metal in 19 of the 24 that did (RPBE in 4, and rev-vdW-DF2 in 2 if every adsorbate crowds every other), and wrongly in 3 of the 11 that didn't. It was off by 78 K (16%; +58 K) in 18 lowest reported temperatures of growth, against 47 K for guessing, and by 267 K (50%; +255 K) in 8 of decomposition, or 126 K (24%; +37 K) with graphite, against 86 K. Temperatures outside 50 to 650 °C count as those ends, and without graphite 9 of the 15 precursors didn't decompose below 650 °C. Most of the processes that grew the metal burn the ligands of Ru, Rh or Ir, and none confirms the model's growth from a chloride, or of a silicide or an aluminide.", "Against the tabulated enthalpies of 26 whole reactions of 12 precursors (halides, carbonyls and RuO₄), for each molecule of precursor, the mean absolute error was 1.57 eV (47% of the mean size) in rev-vdW-DF2, 1.59 (47%) in r²SCAN+rVV10, 1.94 (57%) in optB88-vdW and 1.76 (52%) in RPBE. Every one was too far uphill in every method, so the methods' spread doesn't show this error. VASP repeated three of them in all but RPBE, and was a further 0.05 to 0.36 eV uphill (2% to 13% of the error). In rev-vdW-DF2, 93 differences between them of over 0.3 eV (5.1 on average) were 15% off, and 95% had the right sign. So rev-vdW-DF2 missed our pass mark (0.5 eV and 15%). For 3 that burn two precursors' ligands, the mean absolute error was 5.53 eV (8.9% of the mean size) in rev-vdW-DF2, 4.46 (7.1%) in r²SCAN+rVV10, 5.67 (9.1%) in optB88-vdW and 4.88 (7.8%) in RPBE. So rev-vdW-DF2 missed our pass mark (the same).", "Against 15 barriers of small molecules on Ru, Rh, Ir and NiAl, derived from measurements (three are those of functionals that match molecular beams, one of them RPBE), the mean absolute error was 0.41 eV (46% of the mean size) in rev-vdW-DF2, 0.50 (55%) in r²SCAN+rVV10, 0.35 (39%) in optB88-vdW and 0.16 (18%) in RPBE. On average rev-vdW-DF2 put the 7 from the gas 0.56 eV (77%) too low, the 5 splittings on the surface 0.29 eV (31%) too low and the 3 recombinations 0.28 eV (22%) too high. In rev-vdW-DF2, 29 differences between them of over 0.2 eV (0.87 on average) were 58% off, and 86% had the right sign. So rev-vdW-DF2 missed our pass mark (0.2 eV and 25%, with differences under 50% off and 85% right in sign). RPBE met it. Trends between faces are barely tested. No measured case had a halogen, a precursor or a large ligand, or was on Mo or a silicide.", "Against 9 binding energies of H, O and small molecules on Ru, Rh and Ir, derived from measurements, the mean absolute error was 0.33 eV (29% of the mean size) in rev-vdW-DF2, 0.49 (43%) in r²SCAN+rVV10, 0.33 (29%) in optB88-vdW and 0.29 (25%) in RPBE. In rev-vdW-DF2, all of them were too strong. RPBE's error is mostly that of NH₃ and two alkanes, which it binds too weakly or not at all. In rev-vdW-DF2, 7 differences between them of over 0.2 eV (0.61 on average) were 25% off, and 100% had the right sign. So rev-vdW-DF2 missed our pass mark (0.2 eV and 25%, with differences under 50% off and 85% right in sign). Trends between faces are barely tested. No measured case had a halogen, a precursor or a large ligand, or was on Mo or a compound."], "this_network": {"fragments": 85, "steps": {"with a saddle": 116, "with no saddle on their lowest proposed path": 6, "with an estimated top": 6, "dropped, since a fragment of theirs falls apart by itself": 1}, "layers": 13}, "how_steps_are_given": "Each functional's list is the reaction energy and the barrier (electronic, in eV), and log10 of the rate constant per second at 200, 300 and 400 °C. All are for the bare face, and count from reactants that lie apart, so crowding changes them. A rate is the constant times each reactant's coverage, and a landing's is for one site at its dose's pressure. The bonds and the prefactor are rev-vdW-DF2's, and the prefactor goes with the electronic barrier at 300 °C. The lists of fastest steps rank only scissions, chosen transfers and desorption, and not additions or most other reverse steps, which may be faster.", "cycle": {"simulation": "rev-vdW-DF2's at 400 °C", "outcome": "the cycles deposit an excess of the co-reactant's metal, with solid C favoured; the co-reactant by itself, from the clean face, goes on depositing its own metal", "route": "A closed route for one unit of film, which doesn't run at any useful rate. It's pieced together from the commonest steps in any of that simulation's cycles, with a preference for taking up a co-reactant and for ordinary by-products.", "net": {"reaction": "ScCp2Cl(g) + 19/4 [AlH(CH3)2]2(g) → Al3Sc(s) + 2 AlCp(g) + 7/2 Al(CH3)3(g) + AlCl(g) + 1/2 H2(g) + 17/2 CH4(g)", "electronic energy, and free energy at 200, 300 and 400 °C with each gas at 1 bar, in eV": {"rev-vdW-DF2": [1.63, -3.84, -5.02, -6.16], "r²SCAN+rVV10": [2.76, -2.72, -3.89, -5.04], "optB88-vdW": [2.49, -2.98, -4.16, -5.3], "RPBE": [0.46, -5.02, -6.2, -7.34]}, "agreement": "The functionals agree on the sign at 300 °C, where they differ by up to 2.31 eV, or 48% of its mean size.", "by_other_methods": {"about": "Enthalpy at 298 K, partly from measurement. The gases and the solid's free atoms are in each method, in Gaussians, with rev-vdW-DF2's vibrations. The atoms condense by their elements' measured enthalpies of sublimation (CRC Handbook, 2000), and a compound forms from its elements in rev-vdW-DF2. It has no spin–orbit coupling, whose lowering of a heavy atom would put deposition further downhill. No rate or simulation uses it. Against the tabulated enthalpies of 12 reductions of gaseous halides and oxides by H₂, the mean absolute error was 0.46 eV (20% of the mean size) in ωB97M-V, 0.55 (23%) in ωB97M(2) and 0.35 (15%) in CCSD(T). So ωB97M-V missed our pass mark (0.5 eV and 15%). On the 26 reactions by which the slabs' methods were checked, the mean absolute error was 0.72 eV (21% of the mean size) in ωB97M-V, 0.85 (25%) in ωB97M(2) and 0.32 (9.4%) in CCSD(T). On the 3 that burn ligands, the mean absolute error was 1.68 eV (2.7% of the mean size) in ωB97M-V, 1.68 (2.7%) in ωB97M(2) and 0.32 (2.1%) in CCSD(T) (on the 1 that gave a value). No scored case had Rh or Ir.", "enthalpy_at_25_°C_eV": {"CCSD(T)": 2.67, "ωB97M-V": 2.21, "ωB97M(2)": 2.28}}}, "doses": [{"dose": "ScCp2Cl", "sum": "Al(s) + ScCp2Cl(g) → Sc(cyclo[CCHCHCHCH])(Cp)* + AlCl(g) + 1/2 H2(g)", "steps": [{"step": "ScCp2Cl(g) → ScCp2Cl*", "rev-vdW-DF2": [-1.4, 0.0, 2.9, 3.7, 3.7], "r²SCAN+rVV10": [-1.41, 0.0, 2.2, 3.5, 3.7], "optB88-vdW": [-1.51, 0.0, 2.3, 3.5, 3.7], "RPBE": [-0.16, 0.0, 0.2, 0.1, 0.1]}, {"step": "ScCp2Cl* → Sc(cyclo[CCHCHCHCH])CpCl* + H*", "rev-vdW-DF2": [-0.92, 0.59, 7.9, 8.7, 9.3], "r²SCAN+rVV10": [-0.94, 0.58, 8.0, 8.8, 9.3], "optB88-vdW": [-0.83, 0.68, 7.0, 7.9, 8.6], "RPBE": [-0.19, 1.12, 2.3, 4.0, 5.3], "bonds_at_the_saddle": "C–H 1.34 Å", "log10_prefactor": 13.9}, {"step": "Sc(cyclo[CCHCHCHCH])CpCl* → ScCpCl* + cyclo[CCHCHCHCH]*", "rev-vdW-DF2": [0.24, 0.66, 5.6, 6.9, 7.7], "r²SCAN+rVV10": [0.19, 5.5, 6.8, 7.7], "optB88-vdW": [0.24, 0.65, 5.8, 7.0, 7.9], "RPBE": [-0.07, 0.49, 7.4, 8.3, 9.0], "bonds_at_the_saddle": "Sc–C 3.43 Å", "log10_prefactor": 12.7}, {"step": "ScCpCl* → Sc(Cp)* + Cl*", "rev-vdW-DF2": [0.72, 0.73, 4.9, 6.2, 7.1], "r²SCAN+rVV10": [0.74, 0.76, 4.5, 5.9, 6.9], "optB88-vdW": [0.76, 0.77, 4.4, 5.8, 6.8], "RPBE": [0.78, 0.82, 3.9, 5.4, 6.5], "bonds_at_the_saddle": "Sc–Cl 4.56 Å", "log10_prefactor": 12.6}, {"step": "Sc(Cp)* + cyclo[CCHCHCHCH]* → Sc(cyclo[CCHCHCHCH])(Cp)*", "note": "Its top is the highest of several saddles.", "rev-vdW-DF2": [-0.46, 0.56, 6.6, 7.6, 8.4], "r²SCAN+rVV10": [-0.5, 0.63, 5.8, 7.0, 7.8], "optB88-vdW": [-0.48, 0.56, 6.6, 7.6, 8.4], "RPBE": [-0.36, 0.62, 5.9, 7.1, 7.9], "bonds_at_the_saddle": "Sc–C 3.39 Å", "log10_prefactor": 12.5}, {"step": "Al(s) → Al*", "reaction_energy_eV": {"rev-vdW-DF2": 0.05, "r²SCAN+rVV10": 0.04, "optB88-vdW": -0.02, "RPBE": 0.1}}, {"step": "Al* + Cl* → AlCl*", "rev-vdW-DF2": [0.08, 0.31, 9.5, 10.1, 10.5], "r²SCAN+rVV10": [0.01, 0.44, 8.1, 8.9, 9.5], "optB88-vdW": [0.09, 0.29, 9.7, 10.3, 10.7], "RPBE": [-0.24, 0.25, 10.1, 10.6, 10.9], "bonds_at_the_saddle": "Al–Cl 2.91 Å", "log10_prefactor": 12.8}, {"step": "AlCl* → AlCl(g)", "rev-vdW-DF2": [2.0, 2.0, -4.9, -1.3, 1.1], "r²SCAN+rVV10": [2.52, 2.52, -10.4, -5.9, -2.7], "optB88-vdW": [1.95, 1.95, -4.3, -0.8, 1.6], "RPBE": [1.8, 1.8, -2.7, 0.4, 2.7], "log10_prefactor": 16.3}, {"step": "2 H* → H2*", "times": "1/2", "note": "Its top is the highest of several saddles.", "rev-vdW-DF2": [0.59, 1.05, 2.3, 4.3, 5.6], "r²SCAN+rVV10": [0.71, 1.14, 1.3, 3.5, 4.9], "optB88-vdW": [0.6, 1.1, 1.8, 3.8, 5.2], "RPBE": [0.52, 1.03, 2.5, 4.4, 5.8], "bonds_at_the_saddle": "H–H 1.01 Å", "log10_prefactor": 13.5}, {"step": "H2* → H2(g)", "times": "1/2", "rev-vdW-DF2": [0.28, 0.28, 11.8, 12.1, 12.3], "r²SCAN+rVV10": [0.3, 0.3, 11.5, 11.9, 12.2], "optB88-vdW": [0.27, 0.27, 11.9, 12.2, 12.4], "RPBE": [0.09, 0.09, 13.0, 13.1, 13.1], "log10_prefactor": 14.6}]}, {"dose": "AlH(CH3)2", "sum": "Sc(cyclo[CCHCHCHCH])(Cp)* + 19/4 [AlH(CH3)2]2(g) → Al3Sc(s) + Al(s) + 2 AlCp(g) + 7/2 Al(CH3)3(g) + 17/2 CH4(g)", "steps": [{"step": "Sc(cyclo[CCHCHCHCH])(Cp)* → Sc(Cp)* + cyclo[CCHCHCHCH]*", "note": "Its top is the highest of several saddles.", "rev-vdW-DF2": [0.46, 1.02, 1.9, 3.8, 5.1], "r²SCAN+rVV10": [0.5, 1.13, 0.7, 2.8, 4.3], "optB88-vdW": [0.48, 1.04, 1.7, 3.7, 5.0], "RPBE": [0.36, 0.98, 2.3, 4.2, 5.4], "bonds_at_the_saddle": "Sc–C 3.39 Å", "log10_prefactor": 12.8}, {"step": "Sc(Cp)* → Sc(cyclo[CCHCHCHCH])* + H*", "rev-vdW-DF2": [0.12, 1.15, 2.2, 4.0, 5.3], "r²SCAN+rVV10": [0.14, 1.26, 1.0, 3.0, 4.5], "optB88-vdW": [0.14, 1.18, 1.8, 3.7, 5.1], "RPBE": [0.51, 1.38, -0.2, 2.0, 3.6], "bonds_at_the_saddle": "C–H 1.72 Å", "log10_prefactor": 14.1}, {"step": "Sc(cyclo[CCHCHCHCH])* → Sc* + cyclo[CCHCHCHCH]*", "note": "Its top is the highest of several saddles.", "rev-vdW-DF2": [1.2, 1.77, -6.0, -2.7, -0.4], "r²SCAN+rVV10": [1.34, 2.02, -8.7, -4.9, -2.3], "optB88-vdW": [1.21, 1.75, -5.8, -2.5, -0.2], "RPBE": [1.36, 1.96, -8.1, -4.4, -1.8], "bonds_at_the_saddle": "Sc–C 3.63 Å", "log10_prefactor": 12.8}, {"step": "[AlH(CH3)2]2(g) → 2 AlH(CH3)2*", "times": "19/4", "rev-vdW-DF2": [-1.7, 0.0, 4.8, 4.4, 2.9], "r²SCAN+rVV10": [-1.87, 0.0, 4.9, 4.8, 4.2], "optB88-vdW": [-1.62, 0.0, 4.8, 4.5, 3.1], "RPBE": [-0.42, 0.0, 4.7, 2.9, 0.8]}, {"step": "AlH(CH3)2* → Al(CH3)2* + H*", "times": "7/2", "rev-vdW-DF2": [-0.3, 0.0, 12.9, 12.8, 12.8], "r²SCAN+rVV10": [-0.33, 0.0, 12.9, 12.8, 12.8], "optB88-vdW": [-0.31, 0.01, 12.8, 12.8, 12.8], "RPBE": [-0.32, 0.0, 12.9, 12.8, 12.8], "bonds_at_the_saddle": "Al–H 2.07 Å", "log10_prefactor": 12.8}, {"step": "AlH(CH3)2* → AlH(CH3)* + CH3*", "times": "6", "rev-vdW-DF2": [-0.2, 0.45, 7.7, 8.6, 9.2], "r²SCAN+rVV10": [-0.18, 0.53, 6.8, 7.9, 8.6], "optB88-vdW": [-0.2, 0.42, 8.0, 8.8, 9.4], "RPBE": [-0.15, 0.44, 7.8, 8.7, 9.3], "bonds_at_the_saddle": "Al–C 2.63 Å", "log10_prefactor": 12.5}, {"step": "AlH(CH3)* → Al(CH3)* + H*", "times": "6", "note": "Its lowest proposed path had no saddle. Any further barrier is the height of a pose on that path over the lowest one.", "rev-vdW-DF2": [-0.04, 0.4, 9.5, 10.2, 10.8], "r²SCAN+rVV10": [-0.17, 0.31, 10.4, 11.0, 11.4], "optB88-vdW": [-0.02, 0.42, 9.2, 10.0, 10.6], "RPBE": [-0.08, 0.37, 9.7, 10.4, 10.9], "log10_prefactor": 13.7}, {"step": "cyclo[CCHCHCHCH]* + H* → (Cp)*", "times": "2", "rev-vdW-DF2": [-0.12, 1.5, -2.1, 0.6, 2.6], "r²SCAN+rVV10": [-0.05, 1.58, -3.0, -0.1, 2.0], "optB88-vdW": [-0.1, 1.57, -2.9, 0.0, 2.0], "RPBE": [-0.31, 1.44, -1.5, 1.2, 3.0], "bonds_at_the_saddle": "C–H 1.67 Å", "log10_prefactor": 13.8}, {"step": "Al(CH3)* → Al* + CH3*", "times": "6", "rev-vdW-DF2": [0.27, 1.21, 1.0, 3.1, 4.7], "r²SCAN+rVV10": [0.29, 1.36, -0.7, 1.8, 3.5], "optB88-vdW": [0.29, 1.19, 1.2, 3.3, 4.8], "RPBE": [0.53, 1.39, -0.9, 1.6, 3.3], "bonds_at_the_saddle": "Al–C 3.01 Å", "log10_prefactor": 13.8}, {"step": "Al* + (Cp)* → Al(Cp)*", "times": "2", "rev-vdW-DF2": [0.62, 0.98, 2.3, 4.1, 5.4], "r²SCAN+rVV10": [0.5, 0.96, 2.6, 4.3, 5.6], "optB88-vdW": [0.63, 0.94, 2.8, 4.5, 5.8], "RPBE": [0.05, 0.79, 4.4, 5.9, 6.9], "bonds_at_the_saddle": "Al–C 2.29 Å", "log10_prefactor": 12.8}, {"step": "Al(Cp)* → AlCp(g)", "times": "2", "rev-vdW-DF2": [1.71, 1.71, -1.5, 1.5, 3.5], "r²SCAN+rVV10": [2.11, 2.11, -5.7, -2.0, 0.5], "optB88-vdW": [1.67, 1.67, -1.0, 1.9, 3.9], "RPBE": [1.24, 1.24, 3.5, 5.6, 7.0], "log10_prefactor": 16.5}, {"step": "Al(CH3)2* + CH3* → Al(CH3)3*", "times": "7/2", "rev-vdW-DF2": [0.35, 0.57, 6.4, 7.5, 8.2], "r²SCAN+rVV10": [0.42, 0.58, 6.3, 7.3, 8.1], "optB88-vdW": [0.3, 0.56, 6.6, 7.6, 8.3], "RPBE": [0.28, 0.58, 6.3, 7.4, 8.1], "bonds_at_the_saddle": "Al–C 2.40 Å", "log10_prefactor": 12.5}, {"step": "Al(CH3)3* → Al(CH3)3(g)", "times": "7/2", "rev-vdW-DF2": [1.07, 1.07, 6.8, 8.6, 9.9], "r²SCAN+rVV10": [1.15, 1.15, 5.9, 7.9, 9.3], "optB88-vdW": [1.11, 1.11, 6.4, 8.3, 9.6], "RPBE": [0.2, 0.2, 13.0, 13.1, 13.1], "log10_prefactor": 18.1}, {"step": "CH3* + H* → CH4*", "times": "17/2", "rev-vdW-DF2": [-0.04, 1.33, 0.3, 2.8, 4.5], "r²SCAN+rVV10": [0.02, 1.48, -1.3, 1.5, 3.4], "optB88-vdW": [-0.05, 1.33, 0.3, 2.7, 4.5], "RPBE": [-0.32, 1.24, 1.3, 3.6, 5.2], "bonds_at_the_saddle": "C–H 1.77 Å", "log10_prefactor": 14.5}, {"step": "CH4* → CH4(g)", "times": "17/2", "rev-vdW-DF2": [0.19, 0.19, 11.5, 11.7, 11.8], "r²SCAN+rVV10": [0.2, 0.2, 11.3, 11.5, 11.7], "optB88-vdW": [0.21, 0.21, 11.3, 11.5, 11.6], "RPBE": [-0.1, 0.0, 13.0, 13.1, 13.1], "log10_prefactor": 13.3}, {"step": "Sc* → Sc(s)", "reaction_energy_eV": {"rev-vdW-DF2": -0.43, "r²SCAN+rVV10": -0.4, "optB88-vdW": -0.45, "RPBE": -0.41}}, {"step": "1/3 Sc(s) + Al* → 1/3 Al3Sc(s)", "times": "3", "reaction_energy_eV": {"rev-vdW-DF2": -0.69, "r²SCAN+rVV10": -0.7, "optB88-vdW": -0.63, "RPBE": -0.69}}, {"step": "Al* → Al(s)", "reaction_energy_eV": {"rev-vdW-DF2": -0.05, "r²SCAN+rVV10": -0.04, "optB88-vdW": 0.02, "RPBE": -0.1}}]}]}, "competing_reactions": {"fastest_steps_of_each_reactant_and_ligand": {"ScCp2Cl*": [{"step": "ScCp2Cl* → ScCpCl* + (Cp)*", "note": "Its top is the highest of several saddles.", "rev-vdW-DF2": [-0.8, 0.22, 10.4, 10.7, 11.0], "r²SCAN+rVV10": [-0.8, 0.26, 10.0, 10.4, 10.7], "optB88-vdW": [-0.7, 0.25, 10.1, 10.5, 10.8], "RPBE": [-0.57, 0.65, 5.8, 7.0, 7.8], "bonds_at_the_saddle": "Sc–C 2.44 Å", "log10_prefactor": 12.7}, {"step": "ScCp2Cl* → ScCp2* + Cl*", "rev-vdW-DF2": [-0.01, 0.23, 10.2, 10.5, 10.8], "r²SCAN+rVV10": [0.01, 0.25, 9.9, 10.4, 10.7], "optB88-vdW": [0.11, 0.29, 9.5, 10.0, 10.4], "RPBE": [0.45, 0.49, 7.5, 8.3, 8.9], "bonds_at_the_saddle": "Sc–Cl 3.58 Å", "log10_prefactor": 12.6}, {"step": "ScCp2Cl* + Al* → ScCp2* + AlCl*", "rev-vdW-DF2": [0.07, 0.42, 8.6, 9.3, 9.9], "r²SCAN+rVV10": [0.02, 0.53, 7.5, 8.4, 9.1], "optB88-vdW": [0.2, 0.47, 8.1, 8.9, 9.5], "RPBE": [0.21, 0.71, 5.6, 6.8, 7.7], "bonds_at_the_saddle": "Sc–Cl 4.34 Å, Cl–Al 2.79 Å", "log10_prefactor": 13.0}, {"step": "ScCp2Cl* → ScCp2Cl(g)", "rev-vdW-DF2": [1.4, 1.4, 3.4, 5.9, 7.5], "r²SCAN+rVV10": [1.41, 1.41, 3.3, 5.8, 7.4], "optB88-vdW": [1.51, 1.51, 2.2, 4.9, 6.7], "RPBE": [0.16, 0.16, 13.0, 13.1, 13.1], "log10_prefactor": 18.2}], "AlH(CH3)2*": [{"step": "AlH(CH3)2* → Al(CH3)2* + H*", "values": "as above"}, {"step": "AlH(CH3)2* → AlH(CH3)* + CH3*", "values": "as above"}, {"step": "ScCp2Cl* + AlH(CH3)2* → ScCp2* + AlH(CH3)2Cl*", "note": "Its top isn't a converged saddle, but is held where a learned potential's was. In DFT further bonds parted beyond its top.", "rev-vdW-DF2": [0.09, 6.0, 7.2, 8.0], "r²SCAN+rVV10": [0.15, 0.75, 5.1, 6.5, 7.4], "optB88-vdW": [0.12, 0.68, 5.9, 7.1, 8.0], "RPBE": [0.45, 1.11, 1.3, 3.3, 4.7], "log10_prefactor": 13.1}, {"step": "AlH(CH3)2* → AlH(CH3)2(g)", "rev-vdW-DF2": [1.62, 1.62, 0.7, 3.6, 5.6], "r²SCAN+rVV10": [1.81, 1.81, -1.2, 2.0, 4.2], "optB88-vdW": [1.59, 1.59, 1.1, 3.9, 5.8], "RPBE": [0.89, 0.89, 8.6, 10.1, 11.1], "log10_prefactor": 17.9}], "(Cp)*": [{"step": "(Cp)* → cyclo[CCHCHCHCH]* + H*", "rev-vdW-DF2": [0.12, 1.62, -2.6, 0.1, 2.0], "r²SCAN+rVV10": [0.05, 1.63, -2.7, 0.0, 1.9], "optB88-vdW": [0.1, 1.68, -3.2, -0.4, 1.6], "RPBE": [0.31, 1.75, -4.0, -1.0, 1.0], "bonds_at_the_saddle": "C–H 1.67 Å", "log10_prefactor": 14.3}], "CH3*": [{"step": "CH3* → CH2* + H*", "rev-vdW-DF2": [-0.32, 0.99, 3.8, 5.4, 6.5], "r²SCAN+rVV10": [-0.38, 1.02, 3.5, 5.1, 6.3], "optB88-vdW": [-0.34, 1.04, 3.2, 4.9, 6.1], "RPBE": [-0.17, 1.11, 2.5, 4.3, 5.6], "bonds_at_the_saddle": "C–H 1.59 Å", "log10_prefactor": 14.1}, {"step": "CH3* → CH3(g)", "rev-vdW-DF2": [2.17, 2.17, -5.7, -1.9, 0.8], "r²SCAN+rVV10": [2.07, 2.07, -4.6, -1.0, 1.6], "optB88-vdW": [2.15, 2.15, -5.4, -1.6, 1.0], "RPBE": [1.66, 1.66, -0.2, 2.7, 4.6], "log10_prefactor": 17.2}]}, "the_precursor_alone": {"about": "One dose and purge of the precursor on the clean face at 400 °C, in rev-vdW-DF2's simulation.", "gases_given_off_less_taken_up_per_nm2": {"H2(g)": 6.0, "ScCp2Cl(g)": -1.6, "ScCl3(g)": 0.52, "C2H2(g)": 0.12, "CpH(g)": 0.014}, "left_on_each_nm2": {"C2*": 5.2, "Sc(cyclo[CCHCHCHCH])*": 0.5, "cyclo[CCCHCHCH]*": 0.33, "C*": 0.23, "Al*": 0.13}, "one_of_its_routes": "ScCp2Cl(g) → 2/3 Sc(cyclo[CCHCHCHCH])* + 1/3 ScCl3(g) + 4/3 cyclo[CCCHCHCH]* + 5/3 H2(g)", "steps": [{"step": "ScCp2Cl(g) → ScCp2Cl*", "values": "as above"}, {"step": "ScCp2Cl* → Sc(cyclo[CCHCHCHCH])CpCl* + H*", "times": "4/3", "values": "as above"}, {"step": "Sc(cyclo[CCHCHCHCH])CpCl* → ScCpCl* + cyclo[CCHCHCHCH]*", "times": "4/3", "values": "as above"}, {"step": "ScCpCl* → Sc(Cp)* + Cl*", "times": "2/3", "values": "as above"}, {"step": "ScCpCl* → ScCl* + (Cp)*", "times": "1/3", "note": "Its top is the highest of several saddles.", "rev-vdW-DF2": [0.93, 1.63, -4.6, -1.6, 0.5], "r²SCAN+rVV10": [1.09, 1.92, -7.7, -4.1, -1.6], "optB88-vdW": [0.99, 1.67, -5.0, -1.9, 0.3], "RPBE": [1.27, 1.96, -8.1, -4.4, -1.9], "bonds_at_the_saddle": "Sc–C 4.20 Å", "log10_prefactor": 12.8}, {"step": "ScCpCl* + (Cp)* → ScCp2Cl*", "times": "1/3", "note": "Its top is the highest of several saddles.", "rev-vdW-DF2": [0.8, 1.02, 1.4, 3.2, 4.6], "r²SCAN+rVV10": [0.8, 1.06, 1.0, 2.9, 4.3], "optB88-vdW": [0.7, 0.95, 2.2, 3.9, 5.1], "RPBE": [0.57, 1.22, -0.7, 1.5, 3.1], "bonds_at_the_saddle": "Sc–C 2.44 Å", "log10_prefactor": 12.3}, {"step": "Sc(Cp)* → Sc(cyclo[CCHCHCHCH])* + H*", "times": "2/3", "values": "as above"}, {"step": "cyclo[CCHCHCHCH]* → cyclo[CCCHCHCH]* + H*", "times": "4/3", "rev-vdW-DF2": [-0.12, 1.28, 0.8, 3.0, 4.5], "r²SCAN+rVV10": [-0.16, 1.32, 0.5, 2.7, 4.2], "optB88-vdW": [-0.16, 1.3, 0.7, 2.8, 4.3], "RPBE": [0.02, 1.38, -0.2, 2.1, 3.8], "bonds_at_the_saddle": "C–H 1.64 Å", "log10_prefactor": 14.3}, {"step": "ScCl* + Cl* → ScCl2*", "times": "1/3", "rev-vdW-DF2": [-0.86, 0.0, 12.4, 12.4, 12.4], "r²SCAN+rVV10": [-0.91, 0.02, 12.2, 12.2, 12.2], "optB88-vdW": [-0.89, 0.0, 12.5, 12.5, 12.4], "RPBE": [-0.91, 0.0, 12.5, 12.5, 12.5], "bonds_at_the_saddle": "Sc–Cl 3.76 Å", "log10_prefactor": 12.4}, {"step": "ScCl2* + Cl* → ScCl3*", "times": "1/3", "rev-vdW-DF2": [-0.65, 0.05, 11.9, 12.0, 12.1], "r²SCAN+rVV10": [0.07, 11.7, 11.9, 12.0], "optB88-vdW": [-0.69, 0.03, 12.1, 12.2, 12.2], "RPBE": [-0.68, 0.02, 12.2, 12.2, 12.3], "bonds_at_the_saddle": "Sc–Cl 3.60 Å", "log10_prefactor": 12.4}, {"step": "ScCl3* → ScCl3(g)", "times": "1/3", "rev-vdW-DF2": [2.97, 2.97, -13.3, -8.0, -4.3], "r²SCAN+rVV10": [3.12, 3.12, -14.9, -9.3, -5.4], "optB88-vdW": [3.06, 3.06, -14.2, -8.7, -4.9], "RPBE": [1.82, 1.82, -1.0, 2.2, 4.4], "log10_prefactor": 18.2}, {"step": "2 H* → H2*", "times": "5/3", "values": "as above"}, {"step": "H2* → H2(g)", "times": "5/3", "values": "as above"}]}, "by_thermodynamics": {"about": "Each reactant's most favourable overall reaction by itself or with the film, whatever its rate, among the calculated solids and this network's gases, by rev-vdW-DF2's free energy at 300 °C.", "ScCp2Cl": {"reaction": "22/5 Al3Sc(s) + ScCp2Cl(g) → 33/10 Al4C3(s) + 0.03333 Sc2C3(s) + 1/3 ScCl3(s) + 5 ScH2(s)", "electronic energy, and free energy at 200, 300 and 400 °C with each gas at 1 bar, in eV": {"rev-vdW-DF2": [-6.6, -5.93, -5.55, -5.18], "r²SCAN+rVV10": [-7.92, -7.25, -6.87, -6.5], "optB88-vdW": [-8.66, -7.99, -7.61, -7.24], "RPBE": [-1.02, -0.35, 0.03, 0.4]}, "agreement": "The functionals disagree on the sign at 300 °C, where they differ by up to 7.64 eV, or 152% of its mean size."}, "AlH(CH3)2": {"reaction": "5/9 Al3Sc(s) + AlH(CH3)2(g) → 2/3 Al4C3(s) + 5/9 ScH2(s) + 53/18 H2(g)", "electronic energy, and free energy at 200, 300 and 400 °C with each gas at 1 bar, in eV": {"rev-vdW-DF2": [-0.79, -1.8, -1.91, -2.03], "r²SCAN+rVV10": [-0.9, -1.91, -2.02, -2.13], "optB88-vdW": [-1.01, -2.03, -2.14, -2.25], "RPBE": [0.39, -0.63, -0.74, -0.85]}, "agreement": "The functionals agree on the sign at 300 °C, where they differ by up to 1.40 eV, or 82% of its mean size."}}, "decomposition_in_the_gas": {"method": "Single points in Gaussian bases in our DFT code, on PBE0-D3(BJ) structures, for the single steps that a search with the learned potential OrbMol-v2 found likeliest. Saddles have transition-state theory's rates, and bonds that break without one a ceiling, from rejoining at every collision. The rates are for 10 Pa of the vapour in 100 Pa of N2, and are forward ones alone, so less is lost where the products rejoin. Surfaces, chains and routes of several steps aren't counted, and can be far faster. Against 5 measured rates of silanes' and aluminium alkyls' eliminations at high pressure, the rates were off by a mean factor of 18.1 in ωB97M-V, 19.8 in PBE0-D3(BJ) and 86.0 in r²SCAN-D4. As free-energy barriers, in ωB97M-V, 8 differences between them of over 0.2 eV (0.68 on average) were 29% off, and 100% had the right sign. So ωB97M-V missed our pass mark (tenfold, with differences under 50% off and 85% right in sign). No transition metal's rate was checked, nor the slowing at low pressure. These rates aren't in the simulation.", "ScCp2Cl": {"fastest_at_400_°C": "ScCp2Cl → ScCpCl + Cp", "log10 of a ceiling on the calculated channels' forward rate per second at 200, 300 and 400 °C": {"ωB97M-V": [-24.9, -15.9, -10.5], "PBE0-D3(BJ)": [-24.1, -15.6, -10.2], "r²SCAN-D4": [-23.8, -15.5, -10.1], "ωB97M(2)": [-27.9, -18.3, -12.4], "CCSD(T)": [-27.6, -18.1, -12.3]}, "notes_on_the_results": {"doubts": ["The splitting of Sc2Cp4Cl2 isn't counted as decomposition. In ωB97M-V, under 0.1% of the formula units in 10 Pa are single ScCp2Cl at 100 °C, and 99.9% at 400 °C. The total lacks their reactions with each other, and the oligomers' own channels."]}}, "AlH(CH3)2": {"fastest_at_400_°C": "AlH(CH3)2 → AlH(CH3) + CH3", "log10 of a ceiling on the calculated channels' forward rate per second at 200, 300 and 400 °C": {"ωB97M-V": [-20.9, -14.0, -9.5], "PBE0-D3(BJ)": [-19.9, -12.5, -7.8], "r²SCAN-D4": [-18.8, -11.5, -6.9], "ωB97M(2)": [-21.1, -13.9, -9.3], "CCSD(T)": [-20.2, -13.2, -8.7]}, "notes_on_the_results": {"doubts": ["The splitting of Al2H2(CH3)4 or Al3H3(CH3)6 isn't counted as decomposition. In ωB97M-V, under 0.1% of the formula units in 10 Pa are single AlH(CH3)2 at 100 °C, and 99.9% at 400 °C. The total lacks their reactions with each other, and the oligomers' own channels."]}}}}, "simulated_growth": {"about": "Simulated every 25 °C. Growth is the metal's atoms a nm² in the last cycle, and counts from 0.15. It's unlimited, as in chemical vapour deposition, if it's over 30 or if a dose of the precursor by itself still deposits over a quarter as much after 200 to 1,900 s of it, on the shared steps, which lack any traps or routes that this cycle's add. That deposit may then still be changing, by tenfold or more. What one reactant deposits otherwise is named at about that share, and etching is a net loss of the metal. Such rates assume an endless supply of gas. Self-limited growth needn't be saturated, since the cycle may clear the residues that stop a reactant by itself. A window is where growth is self-limited, the metal's share of the deposit is within 9 at.% of the film's, the precursor doesn't go on depositing with its residues, and no foreign solid is named. One is named only if it's favoured at the end of every dose (in unlimited growth, of the precursor's), among the elements and the incomplete set of compounds, nearly all binary, that were calculated. The face also has to hold over one atom a nm² of each of its foreign elements, even if only in whole ligands, so a solid may be favoured within a window too. Of several, the one that gains most for each of its atoms is named, though another may be more stable. All four functionals put every checked deposition from a halide, a carbonyl or RuO4 too far uphill, by about half of its enthalpy's mean size, so a lack of growth, or etching, may be false even where they agree.", "doubt": "The precursor's carbon has no sink in the model's main runs, so any that stays shuts the face, and limits the growth by assumption. A lack of deposition by the precursor alone, or a window's upper end, is therefore no sign that it's stable. In the other limit, if its carbon can also become graphite with no barrier, which may be too easy, the precursor alone first goes on depositing at 350 °C in rev-vdW-DF2. Only bare C atoms and chains become graphite, so any other fragments can jam the face, and delay that by over 100 K.", "rev-vdW-DF2": {"outcomes": {"50 °C": "no growth of Al3Sc", "75 °C": "no growth of Al3Sc, with solid Al4C3 favoured", "100 °C": "no growth of Al3Sc, with solid C favoured; the co-reactant by itself, from the clean face, goes on depositing its own metal", "125 to 650 °C": "the cycles deposit an excess of the co-reactant's metal, with solid C favoured; the co-reactant by itself, from the clean face, goes on depositing its own metal"}, "°C": [100, 150, 200, 250, 300, 350, 400], "Sc in a cycle": [0, 0, 0, 0, 0, 0, 0], "Al in a cycle": [0.63, 25, 670, 9700, 81000, 330000, 600000], "Sc from the precursor alone, with no sink for its carbon": [0, 0, 0, 0, 0.0086, 0, 0], "Sc from the precursor alone, if its residues can form solids, and its carbon graphite, with no barrier": [0, 0, 0, 0, 0.021, 0.42, 2.7], "atoms from AlH(CH3)2 alone, in one dose after a long exposure of the clean face": [0.54, 25, 660, 9800, 81000, 330000, 600000], "C left in broken ligands by its first dose": [7.6, 8.3, 8.2, 8.1, 9.6, 15, 15], "at_100_°C_where_the_cycles_give_no_growth": {"left_on_each_nm2": {"Al*": 14, "Al(CH3)*": 6.9, "Sc(cyclo[CCHCHCHCH])(Cp)*": 1.6, "CH2*": 1.3}}}, "r²SCAN+rVV10": {"outcomes": {"50 to 75 °C": "no growth of Al3Sc", "100 to 125 °C": "no growth of Al3Sc, with solid C favoured", "150 °C": "no growth of Al3Sc, with solid C favoured; the co-reactant by itself, from the clean face, goes on depositing its own metal", "175 to 650 °C": "the cycles deposit an excess of the co-reactant's metal, with solid C favoured; the co-reactant by itself, from the clean face, goes on depositing its own metal"}, "°C": [100, 150, 200, 250, 300, 350, 400], "Sc in a cycle": [0, 0, 0, 0, 0, 0, 0], "Al in a cycle": [0, 0.84, 20, 350, 4100, 36000, 220000], "Sc from the precursor alone, with no sink for its carbon": [0, 0, 0, 0, 0, 0, 0.013], "Sc from the precursor alone, if its residues can form solids, and its carbon graphite, with no barrier": [0, 0, 0, 0, 0, 0, 0.1], "atoms from AlH(CH3)2 alone, in one dose after a long exposure of the clean face": [0, 0.59, 20, 350, 4100, 36000, 220000], "C left in broken ligands by its first dose": [7.0, 8.3, 8.2, 8.0, 7.6, 7.4, 11], "at_150_°C_where_the_cycles_give_no_growth": {"left_on_each_nm2": {"Al*": 14, "Al(CH3)*": 7.7, "Sc(cyclo[CCHCHCHCH])(Cp)*": 1.8, "H*": 0.54}}}, "optB88-vdW": {"outcomes": {"50 °C": "no growth of Al3Sc", "75 °C": "no growth of Al3Sc, with solid Al4C3 favoured", "100 °C": "no growth of Al3Sc, with solid Al4C3 favoured; the co-reactant by itself, from the clean face, goes on depositing its own metal", "125 to 150 °C": "the cycles deposit an excess of the co-reactant's metal, with solid Al4C3 favoured; the co-reactant by itself, from the clean face, goes on depositing its own metal", "175 to 650 °C": "the cycles deposit an excess of the co-reactant's metal, with solid C favoured; the co-reactant by itself, from the clean face, goes on depositing its own metal"}, "°C": [100, 150, 200, 250, 300, 350, 400], "Sc in a cycle": [0, 0, 0, 0, 0, 0, 0], "Al in a cycle": [0.63, 30, 740, 8500, 38000, 57000, 120000], "Sc from the precursor alone, with no sink for its carbon": [0, 0, 0, 0, 0.011, 0, 0], "Sc from the precursor alone, if its residues can form solids, and its carbon graphite, with no barrier": [0, 0, 0, 0, 0.03, 0.33, 2.7], "atoms from AlH(CH3)2 alone, in one dose after a long exposure of the clean face": [0.61, 31, 740, 8500, 38000, 75000, 120000], "C left in broken ligands by its first dose": [4.9, 8.2, 8.2, 7.9, 8.9, 12, 14], "at_100_°C_where_the_cycles_give_no_growth": {"left_on_each_nm2": {"Al*": 14, "Al(CH3)*": 6.2, "CH2*": 2.6, "H*": 1.9}}}, "RPBE": {"outcomes": {"50 to 125 °C": "no growth of Al3Sc", "150 °C": "no growth of Al3Sc, with solid C favoured; the co-reactant by itself, from the clean face, goes on depositing its own metal", "175 to 650 °C": "the cycles deposit an excess of the co-reactant's metal, with solid C favoured; the co-reactant by itself, from the clean face, goes on depositing its own metal"}, "°C": [100, 150, 200, 250, 300, 350, 400], "Sc in a cycle": [0, 0, 0, 0, 0, 0, 0], "Al in a cycle": [0, 0.38, 11, 120, 1000, 2200, 4000], "Sc from the precursor alone, with no sink for its carbon": [0, 0, 0, 0, 0, 0, 0], "Sc from the precursor alone, if its residues can form solids, and its carbon graphite, with no barrier": [0, 0, 0, 0, 0, 0, 0.0052], "atoms from AlH(CH3)2 alone, in one dose after a long exposure of the clean face": [0, 0.26, 11, 120, 1000, 2200, 4000], "C left in broken ligands by its first dose": [0, 0, 0, 0, 0, 0.006, 0.011], "at_150_°C_where_the_cycles_give_no_growth": {"left_on_each_nm2": {"Al*": 14, "Al(CH3)*": 6.7, "CH2*": 0.19}}}, "rev-vdW-DF2, if every adsorbate crowds every other": {"50 to 75 °C": "no growth of Al3Sc", "100 °C": "the cycles deposit an excess of the co-reactant's metal; the co-reactant by itself, from the clean face, goes on depositing its own metal", "125 to 175 °C": "the cycles deposit an excess of the co-reactant's metal, with solid Al4C3 favoured; the co-reactant by itself, from the clean face, goes on depositing its own metal", "200 to 325 °C": "the cycles deposit an excess of the co-reactant's metal, with solid C favoured; the co-reactant by itself, from the clean face, goes on depositing its own metal", "350 to 400 °C": "the cycles deposit an excess of the co-reactant's metal, off the film's composition, with solid C favoured; the co-reactant by itself, from the clean face, goes on depositing its own metal", "425 °C": "the cycles deposit an excess of the co-reactant's metal, with solid C favoured; the co-reactant by itself, from the clean face, goes on depositing its own metal", "450 to 650 °C": "the cycles deposit an excess of the co-reactant's metal, off the film's composition, with solid C favoured; the co-reactant by itself, from the clean face, goes on depositing its own metal"}, "rev-vdW-DF2, if a metal atom can join or leave the film with one halogen, as at a kink": {"50 °C": "no growth of Al3Sc", "75 °C": "no growth of Al3Sc, with solid Al4C3 favoured", "100 °C": "no growth of Al3Sc, with solid C favoured; the co-reactant by itself, from the clean face, goes on depositing its own metal", "125 to 650 °C": "the cycles deposit an excess of the co-reactant's metal, with solid C favoured; the co-reactant by itself, from the clean face, goes on depositing its own metal"}}, "one_simulated_cycle": {"about": "Cycle 100 of rev-vdW-DF2's simulation at 400 °C, on each nm². Only the largest amounts are given.", "doses": [{"dose": "ScCp2Cl", "gases_given_off_less_taken_up": {"CH3(g)": 0.067, "H2(g)": 0.061}, "left_after_its_purge": {"Al*": 14, "Al(CH3)*": 2.8, "cyclo[CCCHCHCH]*": 2.4, "C2*": 0.79, "Sc(cyclo[CCHCHCHCH])(Cp)*": 0.39, "Sc(cyclo[CCHCHCHCH])*": 0.054}, "change_in_solids": {"Al(s)": 0.068}}, {"dose": "AlH(CH3)2", "gases_given_off_less_taken_up": {"AlH(CH3)2(g)": -1800000, "Al(CH3)3(g)": 1200000, "H2(g)": 900000, "[AlH(CH3)2]2(g)": -5800, "C2H2(g)": 680, "CH3(g)": 220, "AlH2(CH3)(g)": 130}, "left_after_its_purge": {"Al*": 14, "Al(CH3)*": 2.8, "cyclo[CCCHCHCH]*": 2.4, "C2*": 0.72, "Sc(cyclo[CCHCHCHCH])(Cp)*": 0.41}, "change_in_solids": {"Al(s)": 600000}}]}, "simulated_window_up_to_400_°C": {"rev-vdW-DF2": "none", "r²SCAN+rVV10": "none", "optB88-vdW": "none", "RPBE": "none", "agreement": "No functional has one.", "rev-vdW-DF2, if every adsorbate crowds every other": "none", "rev-vdW-DF2, if a metal atom can join or leave the film with one halogen, as at a kink": "none"}}